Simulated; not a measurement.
{"formula": "Sr5Cr3F19", "space_group": "P1", "property": "refractive index and optical absorption", "method": {"name": "r²SCAN+U by independent particles, moved to HSE06's gap, without excitons, local fields, phonons or spin–orbit coupling", "program": "dft", "known_error": "We have no test on magnets, and in our tests on 54 other crystals with direct gaps over 1.2 eV, it missed the refractive index measured below the gap by 3% on average."}, "notes": ["In a magnet one shift for all transitions is crude, and those within an ion's own shell, which colour many such crystals, are missing.", "The onsets share the error of HSE06's gap. In our tests on 44 magnetic insulators of 3d metals, HSE06 missed the measured gap, mostly an edge of absorption, by 0.7 eV on average, and was usually too wide.", "Coordinates of k are in the reciprocal axes of the conventional cell.", "The remaining notes are on the crystal's structure and ground state.", "In our tests on five chlorides and bromides, the gap in r²SCAN with a U was up to 1.5 eV too narrow. We have tested no fluoride, whose gap may be several eV too narrow.", "r²SCAN+U can choose the wrong magnetic order, or give one to a crystal that really has none."], "caution": "The crystal's structure or ground state is in some doubt; see the notes after the results.", "values": {"refractive_index_at_long_wavelengths": 1.51, "electronic_permittivity": 2.29, "refractive_index_at_589_nm": 1.52, "refractive_index_at_589_nm_by_polarisation": {"at 15° from a": 1.52, "at 38° from c": 1.53, "at 48° from b": 1.53}, "birefringence_at_long_wavelengths": 0.013, "birefringence_at_589_nm": 0.013, "abbe_number": 80, "onset_of_direct_absorption_at_1_per_μm_eV": 6.07, "onset_above_band_gap_eV": 1.42, "onset_of_direct_absorption_at_10_per_μm_eV": 8.13, "direct_absorption_at_589_nm_per_μm": 0, "efficiency_of_an_ideal_solar_cell_0.5_μm_thick_by_direct_absorption_percent": 0.0}, "structure": {"cell": {"a": 7.249, "b": 10.623, "c": 10.745, "alpha": 84.03, "beta": 71.96, "gamma": 70.05}, "sites": [["Sr", "1a", 0, 0, 0], ["Sr", "1a", 0.004, 0.6861, 0.7982], ["Sr", "1a", 0.1717, 0.8457, 0.3097], ["Sr", "1a", 0.3394, 0.1856, 0.6421], ["Sr", "1a", 0.5084, 0.3482, 0.1443], ["Sr", "1a", 0.5276, 1.0331, 0.9359], ["Sr", "1a", 0.5521, 0.7901, 0.6234], ["Sr", "1a", 0.6923, 0.3593, 0.7486], ["Sr", "1a", 0.8104, 0.6884, 0.1912], ["Sr", "1a", 0.9738, 0.248, 0.3018], ["Cr", "1a", 0.0289, 0.5264, 0.4629], ["Cr", "1a", 0.0964, 0.3517, 0.9526], ["Cr", "1a", 0.4135, 0.6865, 0.9899], ["Cr", "1a", 0.5231, 0.5145, 0.4771], ["Cr", "1a", 0.5735, 0.0376, 0.304], ["Cr", "1a", 0.9412, 1.0052, 0.6278], ["F", "1a", -0.0464, 0.0474, 0.4496], ["F", "1a", 0.0154, 0.1578, 0.6448], ["F", "1a", 0.1546, 0.3649, 0.5308], ["F", "1a", 0.1109, 0.0555, 0.1755], ["F", "1a", 0.1706, 0.6936, 0.1323], ["F", "1a", 0.2108, 0.8805, 0.5692], ["F", "1a", 0.1748, 0.169, 0.904], ["F", "1a", 0.1267, 0.4542, 0.2894], ["F", "1a", 0.2542, 0.2874, 0.075], ["F", "1a", 0.2565, 0.587, 0.4473], ["F", "1a", 0.2512, 0.7489, 0.8706], ["F", "1a", 0.3486, 0.8686, 0.0314], ["F", "1a", 0.3059, 0.1625, 0.345], ["F", "1a", 0.3351, 0.3541, 0.8136], ["F", "1a", 0.4022, 0.9723, 0.7668], ["F", "1a", 0.4868, 0.8956, 0.273], ["F", "1a", 0.5451, 0.9955, 0.4845], ["F", "1a", 0.4841, 0.5004, 0.9526], ["F", "1a", 0.4231, 0.5844, 0.6519], ["F", "1a", 0.5486, 0.6378, 0.1226], ["F", "1a", 0.5489, 0.681, 0.4143], ["F", "1a", 0.5392, 0.3424, 0.5488], ["F", "1a", 0.6426, 0.4466, 0.3061], ["F", "1a", 0.6412, 0.7034, 0.8499], ["F", "1a", 0.6079, 0.0863, 0.1256], ["F", "1a", 0.7084, 0.2099, 0.9278], ["F", "1a", 0.6634, 0.1242, 0.7006], ["F", "1a", 0.6648, 0.1853, 0.3095], ["F", "1a", 0.8512, 0.8556, 0.628], ["F", "1a", 0.8046, 0.8314, 0.0025], ["F", "1a", 0.8023, 0.456, 0.4907], ["F", "1a", 0.8496, 0.9129, 0.2416], ["F", "1a", 0.8912, 0.5962, 0.6328], ["F", "1a", 0.9302, 0.9537, 0.8035], ["F", "1a", 0.8723, 0.3251, 0.0892], ["F", "1a", 0.9093, 0.6992, 0.3978], ["F", "1a", 0.954, 0.4026, 0.8245], ["F", "1a", 1.0189, 0.5373, -0.0055]], "relaxed_in": "r²SCAN+U (U = 1 eV on Cr)", "starting_structure": "a calculated one from the Materials Project"}, "ground_state": {"method": "r²SCAN+U", "program": "dft", "energy_above_hull_meV_per_atom": 4, "magnetic_order": "ferromagnetic", "kind_of_order_is_decided_in_this_method": false}, "notes_on_the_results": {"notes": ["Every transition is moved up by 1.73 eV, which makes the least direct gap 4.65 eV, as in HSE06. That is also its band gap.", "The transition across r²SCAN+U's least direct gap, at the zone-boundary point k = (0, 0, 0.5), is forbidden or nearly so: its Kane energy 2|p|²/m is under 0.01 eV. No transition at that point up to 3.0 eV higher has a mean Kane energy of 1 eV.", "Direct absorption that is under 1 per μm, but can still matter in a thick piece, begins at the least direct gap of 4.65 eV.", "Some polarisation reaches 1 per μm at 5.27 eV, and each has done so by 6.50 eV. But they don't all reach it at once until 7.74 eV.", "Up to 12 eV, the mean ε₂, smoothed by 0.1 eV, has peaks of 2.5 at 10.2 eV and 1.6 at 11.7 eV.", "The remaining notes are on the crystal's structure and ground state.", "The crystal's relaxation moved far from the starting structure.", "The magnetic order is undecided, since the lowest states are too close to rank with confidence."]}, "run_times": {"this_property": ["HSE06 single point with band energies (54 atoms, 12 k-points, bands at 7 k-points, spin-polarised): 3.5 min on 32 vCPUs (AMD EPYC).", "r²SCAN+U single point with independent-particle optics (54 atoms, 60 k-points, 473 bands, k·p interpolation between the k-points, spin-polarised): 10 min on 16 vCPUs (AMD EPYC).", "r²SCAN+U single point with independent-particle optics (54 atoms, 60 k-points, 1 k-point for the optics, 164 empty bands, spin-polarised): 11 min on 16 vCPUs (AMD EPYC).", "Together these used 7.5 vCPU-hours."]}}